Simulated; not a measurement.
{"series": "dissociative adsorption, as the crystal changes (reaction: Ga(C₂H₅)₃(g) → Ga(C₂H₅)₂* + C₂H₅*; face: (110); cover of the other sites: H; site: two bonded surface atoms)", "what_changes": "the crystal", "about": "These values are gathered from the members' own records, and the series may have further members that aren't given here. A pair of members is compared in the methods that have both. The methods disagree on it if two put it in opposite orders, each by more than any stated margin, and it's otherwise too close to tell if one is within that margin. Signs are counted likewise. A percentage is null where the mean size is within the margin. Agreement between methods doesn't show that they're right.", "quantities": [{"quantity": "the adsorption energy, in eV", "methods_and_checks": ["Plane-wave PAW DFT on slabs in the DFT code, with no zero-point terms. A learned potential proposed the structures, r²SCAN+rVV10 converged them, and any other method is a single point on those. This sort of step missed our check against measurements. Against 3 measured activation energies of hydrides' and HCl's sticking on Si(001) and Ge(001), with zero-point terms added and the lowest of our mechanisms for each, r²SCAN+rVV10 was off by 0.33 eV on average (98% of their mean size), and too low in each. On the same structures the error was 0.26 eV (77%) in HSE06-D3(BJ), 0.21 eV (62%) in rev-vdW-DF2, 0.19 eV (57%) in RPBE. An apparent activation energy of sticking is only a rough measure of the saddle's energy from the gas. RPBE has no dispersion term, so can put a state that dispersion binds, as it does a large adsorbed molecule, far too high. The methods' agreement is therefore also counted without it. A value “on a cluster” is a hybrid's on the slab, corrected to the named method on a cluster that is cut from it, and so isn't independent of that hybrid's."], "members": [{"member": "Ge, at two bonded surface atoms (bare Ge and bare Ge)", "note": "Its own record lists a doubt.", "r²SCAN+rVV10": -0.84, "HSE06-D3(BJ)": -0.94, "rev-vdW-DF2": -0.7, "RPBE": 0.29, "ωB97M-V on a cluster": -0.85}, {"member": "Si, at two bonded surface atoms (bare Si and bare Si)", "r²SCAN+rVV10": -1.11, "HSE06-D3(BJ)": -1.11, "rev-vdW-DF2": -1.01, "RPBE": 0.13, "ωB97M-V on a cluster": -0.92}], "agreement": {"margin": 0.03, "all methods but RPBE and ωB97M-V on a cluster": {"on_each_member's_sign": {"agree": 2, "disagree": 0}, "on_each_pair's_order": {"agree": 1, "disagree": 0}}, "all methods": {"on_each_member's_sign": {"agree": 0, "disagree": 2}, "on_each_pair's_order": {"agree": 1, "disagree": 0}}, "HSE06-D3(BJ) against r²SCAN+rVV10": {"on_each_member's_sign": {"agree": 2, "disagree": 0}, "on_each_pair's_order": {"agree": 1, "disagree": 0}, "mean_difference": -0.05, "mean_absolute_difference_as_percent_of_the_mean_size": 5.1, "mean_absolute_difference_in_changes_between_members_as_percent_of_their_mean_size": 37.0}, "rev-vdW-DF2 against r²SCAN+rVV10": {"on_each_member's_sign": {"agree": 2, "disagree": 0}, "on_each_pair's_order": {"agree": 1, "disagree": 0}, "mean_difference": 0.12, "mean_absolute_difference_as_percent_of_the_mean_size": 12.3, "mean_absolute_difference_in_changes_between_members_as_percent_of_their_mean_size": 14.8}, "RPBE against r²SCAN+rVV10": {"on_each_member's_sign": {"agree": 0, "disagree": 2}, "on_each_pair's_order": {"agree": 1, "disagree": 0}, "mean_difference": 1.19, "mean_absolute_difference_as_percent_of_the_mean_size": 121.5, "mean_absolute_difference_in_changes_between_members_as_percent_of_their_mean_size": 40.7}, "ωB97M-V on a cluster against r²SCAN+rVV10": {"on_each_member's_sign": {"agree": 2, "disagree": 0}, "on_each_pair's_order": {"agree": 1, "disagree": 0}, "mean_difference": 0.09, "mean_absolute_difference_as_percent_of_the_mean_size": 10.3, "mean_absolute_difference_in_changes_between_members_as_percent_of_their_mean_size": 74.1}}}, {"quantity": "the reaction energy, in eV", "methods_and_checks": ["Plane-wave PAW DFT on slabs in the DFT code, with no zero-point terms. A learned potential proposed the structures, r²SCAN+rVV10 converged them, and any other method is a single point on those. This sort of step missed our check against measurements. Against 3 measured activation energies of hydrides' and HCl's sticking on Si(001) and Ge(001), with zero-point terms added and the lowest of our mechanisms for each, r²SCAN+rVV10 was off by 0.33 eV on average (98% of their mean size), and too low in each. On the same structures the error was 0.26 eV (77%) in HSE06-D3(BJ), 0.21 eV (62%) in rev-vdW-DF2, 0.19 eV (57%) in RPBE. An apparent activation energy of sticking is only a rough measure of the saddle's energy from the gas. RPBE has no dispersion term, so can put a state that dispersion binds, as it does a large adsorbed molecule, far too high. The methods' agreement is therefore also counted without it. A value “on a cluster” is a hybrid's on the slab, corrected to the named method on a cluster that is cut from it, and so isn't independent of that hybrid's."], "members": [{"member": "Ge, at two bonded surface atoms (bare Ge and bare Ge)", "note": "Its own record lists a doubt.", "r²SCAN+rVV10": -2.41, "HSE06-D3(BJ)": -2.57, "rev-vdW-DF2": -1.98, "RPBE": -0.86}, {"member": "Si, at two bonded surface atoms (bare Si and bare Si)", "r²SCAN+rVV10": -3.16, "HSE06-D3(BJ)": -3.27, "rev-vdW-DF2": -2.9, "RPBE": -1.67, "ωB97M-V on a cluster": -3.21}], "agreement": {"margin": 0.03, "all methods but RPBE and ωB97M-V on a cluster": {"on_each_member's_sign": {"agree": 2, "disagree": 0}, "on_each_pair's_order": {"agree": 1, "disagree": 0}}, "all methods": {"on_each_member's_sign": {"agree": 2, "disagree": 0}, "on_each_pair's_order": {"agree": 1, "disagree": 0}}, "HSE06-D3(BJ) against r²SCAN+rVV10": {"on_each_member's_sign": {"agree": 2, "disagree": 0}, "on_each_pair's_order": {"agree": 1, "disagree": 0}, "mean_difference": -0.135, "mean_absolute_difference_as_percent_of_the_mean_size": 4.8, "mean_absolute_difference_in_changes_between_members_as_percent_of_their_mean_size": 6.7}, "rev-vdW-DF2 against r²SCAN+rVV10": {"on_each_member's_sign": {"agree": 2, "disagree": 0}, "on_each_pair's_order": {"agree": 1, "disagree": 0}, "mean_difference": 0.345, "mean_absolute_difference_as_percent_of_the_mean_size": 12.4, "mean_absolute_difference_in_changes_between_members_as_percent_of_their_mean_size": 22.7}, "RPBE against r²SCAN+rVV10": {"on_each_member's_sign": {"agree": 2, "disagree": 0}, "on_each_pair's_order": {"agree": 1, "disagree": 0}, "mean_difference": 1.52, "mean_absolute_difference_as_percent_of_the_mean_size": 54.6, "mean_absolute_difference_in_changes_between_members_as_percent_of_their_mean_size": 8.0}}}]}